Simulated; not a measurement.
{"fragment": "TiF2", "formula": "TiF2", "face": "Ti₅Si₃(0001)", "about": "Part of a network of reactions for the thermal atomic layer deposition of Ti5Si3 on itself. The slab was cut from the crystal at rev-vdW-DF2's lattice (a = 7.444, c = 5.105 Å), and is 7.7 Å thick, with its lowest 53% of atoms held and Si and Ti outermost. In rev-vdW-DF2 it had the lowest surface energy of 13 endings of 3 low-index faces that aren't polar, each in its smallest cell, at chemical potentials midway between those of the film's equilibria with its two neighbouring solids. It's a magnet in rev-vdW-DF2, with up to 0.3 μB on an atom, and the learned potentials that proposed its structures take no spin. In rev-vdW-DF2's tests of this slab with Cl, CO and an adatom, a finer k-mesh than the energies' moved an energy of adsorption by up to 0.005 eV (0.2%), and more held layers by 0.08 eV (3.8%), where the percentages are of those energies' mean size. The moments lie in the slab's held underside, and the calculated crystal has none. They vary by a few μB a cell with the method and the k-mesh, at little cost in energy. r²SCAN+rVV10 would make the clean slab a stronger magnet, and 10 meV an atom lower than without spin, but that state isn't used.", "method": "Plane-wave PAW DFT. rev-vdW-DF2 made the structures and vibrations, from starts that learned potentials proposed, and r²SCAN+rVV10, optB88-vdW and RPBE are single points on those structures. optB88-vdW is close kin to rev-vdW-DF2, so their agreement shows little, and RPBE has no dispersion, so it binds large fragments too weakly. A star marks what is adsorbed. Each fragment is alone in its cell on a clean face, where a film that grows is crowded and rough. Energies are electronic, with no zero-point energy unless they say so. The slab is Ti54Si36, with its lowest 48 atoms held, in a cell of 1.44 nm² by 25 Å, with a dipole correction. Its k-mesh is 2×2 shifted for structures and 3×3 shifted for energies, which are extrapolated from a Gaussian smearing of 0.2 eV. Each energy had a search for lower electronic states. rev-vdW-DF2's also tested for a magnet, and the other methods have spin only where it found one. Free molecules and solids were relaxed in rev-vdW-DF2 too, in cells and meshes of their own, and each method has one cutoff for them and the slab. Atoms count as bonded within 1.22 times the sum of their covalent radii plus 0.1 Å, and hollows of different stacking aren't told apart. Wavenumbers are with the slab held still, so by the reduced mass the stretch of a bond to one of its atoms is too low, by up to about half where that atom is much the lighter.", "search": "The learned potential PET-MAD relaxed 112 starts, which were made by docking it at random sites. It then tried 64 changes to the lowest. Another learned potential relaxed 144 more starts. DFT relaxed 2 of the proposed structures.", "known_errors": ["Against 9 binding energies of H, O and small molecules on Ru, Rh and Ir, derived from measurements, the mean absolute error was 0.33 eV (29% of the mean size) in rev-vdW-DF2, 0.49 (43%) in r²SCAN+rVV10, 0.33 (29%) in optB88-vdW and 0.29 (25%) in RPBE. In rev-vdW-DF2, all of them were too strong. RPBE's error is mostly that of NH₃ and two alkanes, which it binds too weakly or not at all. In rev-vdW-DF2, 7 differences between them of over 0.2 eV (0.61 on average) were 25% off, and 100% had the right sign. So rev-vdW-DF2 missed our pass mark (0.2 eV and 25%, with differences under 50% off and 85% right in sign). Trends between faces are barely tested. No measured case had a halogen, a precursor or a large ligand, or was on Mo or a compound.", "In all 26 whole reactions that were checked against tabulated enthalpies (of metal halides, carbonyls and RuO₄), all four methods put the way from the gaseous precursor to the film too far uphill, by a mean 1.6 to 1.9 eV a molecule (47% to 57% of the mean size). Their spread doesn't show this error, and how it's shared among the steps is unknown.", "A random 75 early fragments were searched again, about three times as hard and from another seed. In rev-vdW-DF2 that found a state over 0.1 eV lower (3% of a mean formation energy) in 6 of them, by at most 0.8 eV. The larger ones among them had had about 50 to 65 starts on PET-MAD, where later ones have 112."], "first_starts_that_became_something_else_on_PET-MAD": {"TiF* + F*": 2}, "formation_energy_eV": {"reaction": "Ti(solid) + 2 HF(g) → TiF2* + H2(g)", "rev-vdW-DF2": -4.6, "r²SCAN+rVV10": -4.92, "optB88-vdW": -4.74, "RPBE": -3.95, "range": "0.97 eV, 21% of their mean size (0.32 eV without RPBE)", "signs": "agree"}, "in_rev-vdW-DF2": {"bonded": "Ti to 3 Si and 3 Ti; F to 1 Ti (×2)", "bonds_to_the_slab_Å": {"Ti1–Ti(s)": [2.57, 2.92, 2.96], "Ti1–Si(s)": [2.57, 2.81, 2.84], "F2–Ti(s)": [2.04], "F3–Ti(s)": [2.05]}, "own_bonds_Å": {"Ti1–F2": 1.97, "Ti1–F3": 1.97}, "bader_charge_e": -0.17, "bader_charges_e": {"Ti1": 1.31, "F2": -0.74, "F3": -0.74}, "work_function_eV": {"clean": 4.54, "with_it": 4.46}, "d_band_centre_of_the_bonded_atoms_when_clean_eV": 1.04, "moment_of_the_cell_μB": {"clean": 2.07, "with_it": 1.97}, "largest_move_of_a_slab_atom_Å": 0.27, "wavenumbers_cm-1": "132 148 152 166 228 279 284 423 469", "poses_and_their_eV_above_it_on_the_structures_mesh": [["Ti to 3 Si and 3 Ti; F to 1 Ti (×2)", 0.0], ["Ti to 3 Si and 4 Ti; F to 1 Ti", 0.35]], "structure_Å": "Ti1 0.00 0.00 1.31; F2 -1.34 1.30 1.94; F3 0.05 -1.87 1.93; Ti(s) 0.26 0.11 -1.25; Ti(s) -1.88 1.90 0.06; Ti(s) -0.23 -2.61 0.04; Si(s) -1.94 -0.74 -0.21; Si(s) 0.65 2.39 -0.06; Si(s) 2.10 -1.27 -0.04"}, "doubts": ["Some of these results are doubtful; see the notes after them."], "notes_on_the_results": {"doubts": ["It has no spin in r²SCAN+rVV10, which would make the slab a stronger magnet. Its energy includes rev-vdW-DF2's change with spin less the clean slab's, of -0.02 eV.", "It had the program's warning on its electronic state: unconfirmed state."]}, "run_times": ["a search for a fragment's poses with the learned potential PET-MAD (93 atoms): 398 s on 16 vCPUs (AMD EPYC).", "relaxations with a learned potential, and not DFT (93 atoms): 16 s on one shared H100.", "rev-vdW-DF2 relaxation of a slab, 3 runs (90 to 93 atoms): 360 to 868 s each on 16 vCPUs (AMD EPYC, Intel Xeon).", "rev-vdW-DF2 single point on a slab, with a search for lower electronic states, 5 runs (90 to 93 atoms): 38 to 9,352 s each on 16 vCPUs (AMD EPYC, Intel Xeon).", "r²SCAN+rVV10 single point on a slab, with a search for lower electronic states, 2 runs (90 to 93 atoms): 334 to 402 s each on 16 vCPUs (Intel Xeon).", "optB88-vdW single point on a slab, with a search for lower electronic states, 2 runs (90 to 93 atoms): 889 to 2,768 s each on 16 vCPUs (AMD EPYC, Intel Xeon).", "RPBE single point on a slab, with a search for lower electronic states, 2 runs (90 to 93 atoms): 967 to 1,175 s each on 16 vCPUs (AMD EPYC).", "rev-vdW-DF2 force constants of an adsorbate by finite differences in the DFT code (93 atoms): 1,525 s on 16 vCPUs (Intel Xeon)."]}